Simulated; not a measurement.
{"property": "core-level binding energies and their shifts (XPS)", "surface": "α-cristobalite SiO₂(101) with 4.9 single silanols per nm²", "species": "What this step leaves on the surface.", "step": "Co-reactant's ligand exchange, on α-cristobalite SiO₂(101) with 4.9 single silanols per nm²: first HfI₄ binds at O–H and loses I as HI; and in this step H₂S replaces the grafted group's I with SH, releasing HI", "equation": "O–HfI₃* + H₂S → O–HfI₂(SH)* + HI", "notation": "A star marks what is bound to the surface. The atoms before a grafted atom count the surface's hydrogens that its ligands have taken, and it may be bonded to more.", "molecules": ["HfI₄, hafnium tetraiodide", "H₂S, hydrogen sulfide", "HI, hydrogen iodide"], "structure_from": "r²SCAN+rVV10 in our DFT code relaxed it, after a search with a learned potential. In that functional the step's energy is +0.45 eV, where a negative one is downhill. That doesn't show that the step occurs, and the product may have lower forms.", "series": ["Core levels after a step on α-cristobalite SiO₂(101) with 4.9 single silanols per nm²: first MI₄ binds at O–H and loses I as HI; and in this step H₂S replaces the grafted group's I with SH, releasing HI, changing the central atom M", "Core levels after a step on α-cristobalite SiO₂(101) with 4.9 single silanols per nm²: first HfL₄ binds at O–H and loses L as HL; and in this step H₂S replaces the grafted group's L with SH, releasing HL, changing the ligand L", "Core levels after a step on α-cristobalite SiO₂(101) with 4.9 single silanols per nm²: first HfI₄ binds at O–H and loses I as HI; and in this step HY replaces the grafted group's I with Y, releasing HI, changing the molecule HY"], "slab": "The slab was cut from the bulk crystal, with two sheets of tetrahedra. Its lowest layers are held at the bulk's places, and their cut bonds are capped with H. Its top was annealed with the learned potential PET-MAD-S 1.6, and r²SCAN+rVV10 then chose among several forms. Here its cell has 64 O, 32 Si, 16 H, Hf, 2 I and S in all, on 1.63 nm², which makes 0.61 of the added species per nm².", "definition": "A binding energy is the energy that takes one electron out of that atom's core shell, with the other electrons relaxed and the nuclei held, as in the main line of an X-ray photoelectron spectrum (XPS). It counts from the clean face's vacuum level, with the substrate's own lines held where they are on the clean face, as spectra are aligned in practice. A measured spectrum counts from the sample's Fermi level, and so lies several eV lower, so it's the distances between the lines here, the substrate's included, that compare with one. A shift is this line less the other, so that a positive one is a higher binding energy. Its initial-state part is the change in the depth of the shell's Kohn–Sham level without a hole, and its final-state part is the rest, which is negative where the hole is better screened. Satellites, multiplets and vibrations are left out.", "method": "Plane-wave PAW DFT in VASP 6.6.1, in r²SCAN, HSE06 and PBEsol, all on that one structure, with a cutoff of 450 eV, real-space projectors, Gaussian smearing of 0.05 eV, the Γ point, and the Coulomb kernel cut off across the vacuum. The PAW files are O, Si_GW, H, Hf_sv_GW, I and S_GW. Each energy is the difference of two self-consistent total energies, with and without the hole (ΔSCF). The hole is spherical and has no spin, and the rest of the core is frozen. The runs have no spin. The electron leaves the slab. Our own classical correction turns the thin slab, with a hole in every cell, into a thick solid with one hole. It treats the hole as a charge in a layered dielectric (after Komsa and Pasquarello, Phys. Rev. Lett. 110, 095505, 2013), whose permittivity is the slab's own answer to a field in r²SCAN. With a hole the bands' fillings are held, with few or no empty bands, so VASP's warnings of too few bands and of their order are expected. The energy is minimised until a step gains under 3 meV, or for at most 16 steps (twice, if those still gain over 30), in PBEsol from the ground state's orbitals, and then in each other functional from the last one's. That aims at the state which grows out of the ground state, though where the hole pulls an empty level down, electrons can drift into it. Charges are Bader's, from critic2, and count the hole's own. They're only a rough guide to a shift, since a hole makes its atom's basin swell, and the border between two atoms of one element moves easily. So a species' gain of Bader electrons overstates what the hole draws from the slab, most of all where its atom is bonded to the surface. A bond here is a distance within about 0.4 Å of the sum of two covalent radii.", "scale": "The calculation gives only differences, so each functional is made to match one measured line of each element, which no shift depends on: Hf 4f7/2 at 14.2 eV from the Fermi level in hafnium (as given by the X-Ray Data Booklet), with HSE06 made to match r²SCAN on HfCl4 gas instead; I 3d5/2 at 627.56 eV in HI gas (as given by Beach, 1985); S 2p3/2 at 170.2 eV in H2S gas (as given by Jolly, 1980); O 1s at 539.9 eV in H2O gas (as given by Ozaki et al., 2016); Si 2p3/2 at 107.1 eV in SiH4 gas (our estimate from the 107.3 eV that Ozaki et al., 2016 give for Si 2p, which we take for the doublet's centre). ", "known_errors": "Our lab check was on OH, water and small molecules on oxides, half of them on TiO₂. r²SCAN missed 14 measured shifts between two lines of one element in one sample by 0.30 eV on average, or 11% of their mean size (HSE06 by 0.31 eV and PBEsol by 0.29 eV), and by 1.1 at most, and had the right sign in 14 of the 14 of 0.2 eV or more. It missed 4 distances between lines of unlike elements by 0.34 eV on average, or 0.16% (HSE06 by 0.26 eV and PBEsol by 0.53 eV), and by 0.5 at most. That met our own marks. It had no case like this one, with such a species on this sort of substrate, so these values' errors may be larger. A transition metal's own line in a compound is less sure: r²SCAN missed 6 measured shifts of Ti, Cr, Fe and Co between gases by 0.45 eV on average, or 18% (HSE06 by 0.30 eV). The scale of Hf is set in a metallic crystal, and carries over to other materials less well. On such scales r²SCAN's binding energies of gases were off from measurements by -0.1 to +0.1 eV for Sn, -1.2 to -0.3 eV for Ti, -1.1 to -0.3 eV for Cr, +0.3 to +0.4 eV for Fe and +0.2 to +0.9 eV for Co (at most 0.3%), and no other element was tested. A distance between such a line and another element's has that error too, and shifts between like compounds should be surer. On the molecules by which we chose the PAW files, r²SCAN's shifts differed on average from those of all-electron PySCF, whose whole core relaxes, by 0.04 eV for Hf (2%; 3 molecules; 0.25 eV in the final-state part alone), 0.05 eV for I (1%; 3 molecules; 0.32 eV in the final-state part alone), 0.29 eV for S (6%; 6 molecules; 0.05 eV in the final-state part alone), 0.03 eV for O (2%; 8 molecules; 0.05 eV in the final-state part alone) and 0.18 eV for Si (7%; 6 molecules; 0.11 eV in the final-state part alone). In tests on a few insulators and semiconductors, a line moved by 0.03 eV on average and 0.16 at most with the holes twice as far apart, at the same coverage (21 holes, in PBEsol); by 0.03 eV on average and 0.10 at most with a thicker slab (9 holes, in PBEsol); by 0.01 eV on average and 0.08 at most with a finer k-mesh (15 holes, in PBEsol); by 0.03 eV on average and 0.13 at most with a cutoff of 600 eV and exact projectors (9 holes, in r²SCAN). Between our thin slabs of one compound, the distance of the substrate's own lines from each other varies by up to about 0.4 eV (0.7 in SrTiO₃). No shift of a surface species from a free molecule was checked against measurements, and such a one also has the error of the face's vacuum level. The lines are for this coverage, and include the field of the species in the other cells. In three PBEsol tests outside metals, a quarter of the coverage moved a line by 0.14 to 0.37 eV, or 14 to 27% of the species' change to the vacuum level. A line also depends on its structure: bonds 0.02 Å shorter moved one molecule's Hf 4f by 0.22 eV.", "substrate": {"about": "Its own lines are of a hole on one atom near the clean slab's middle, which is only 4 Å under its outermost atoms, moved by their initial-state shifts to the mean of that element's atoms there.", "binding_energy_eV": {"Si 2p3/2": {"r²SCAN": 108.64, "HSE06": 108.69, "PBEsol": 108.4}, "O 1s": {"r²SCAN": 537.97, "HSE06": 537.95, "PBEsol": 537.94}}, "electronic_permittivity_in_the_slab's_middle_in_r²SCAN": 2.2, "change_of_the_vacuum_level_from_the_clean_face's_in_r²SCAN_eV": 0.38}, "lines": [{"line": "Hf 4f7/2", "atom": "Hf1", "which_is": "Hf in HHfI2S, bonded to S and 2 I, and to 2 O of the surface", "atoms_like_it_with_itself": 1, "bond_lengths_ang": {"S": [2.47], "I": [2.71, 2.75], "surface O": [1.92, 2.35]}, "height_over_the_clean_face's_outermost_heavy_atom_ang": 1.3, "binding_energy_eV": {"r²SCAN": 22.73, "HSE06": 22.77, "PBEsol": 22.37}, "shifts": [{"from": "free HfI4's Hf bonded to 4 I", "eV": {"r²SCAN": -0.56, "HSE06": -0.57, "PBEsol": -0.59}, "initial-state_part_in_r²SCAN_eV": -0.37, "final-state_part_in_r²SCAN_eV": -0.19}], "in_r²SCAN": {"bader_charge_without_and_with_the_hole_e": [2.27, 2.16], "species'_gain_of_bader_electrons_with_the_hole": 0.27, "correction_for_the_hole's_images_already_included_eV": 2.23}}, {"line": "I 3d5/2", "atom": "I2", "which_is": "I in HHfI2S, bonded to Hf", "atoms_like_it_with_itself": 2, "bond_lengths_ang": {"Hf": [2.71]}, "height_over_the_clean_face's_outermost_heavy_atom_ang": 2.9, "binding_energy_eV": {"r²SCAN": 625.19, "HSE06": 625.23, "PBEsol": 625.26}, "shifts": [{"from": "free HfI4's I bonded to Hf", "eV": {"r²SCAN": -1.11, "HSE06": -1.11, "PBEsol": -1.06}, "initial-state_part_in_r²SCAN_eV": -0.66, "final-state_part_in_r²SCAN_eV": -0.45}], "in_r²SCAN": {"bader_charge_without_and_with_the_hole_e": [-0.5, 0.16], "species'_gain_of_bader_electrons_with_the_hole": 0.14, "range_of_the_like_atoms'_initial-state_shifts_from_this_one_eV": [0.0, 0.31], "correction_for_the_hole's_images_already_included_eV": 2.29}}, {"line": "S 2p3/2", "atom": "S3", "which_is": "S in HHfI2S, bonded to H and Hf", "atoms_like_it_with_itself": 1, "bond_lengths_ang": {"H": [1.35], "Hf": [2.47]}, "hydrogen_bonds": ["accepted from O, 2.22 Å from the H"], "height_over_the_clean_face's_outermost_heavy_atom_ang": 1.8, "binding_energy_eV": {"r²SCAN": 167.9, "HSE06": 167.94, "PBEsol": 167.92}, "shifts": [{"from": "free H2S's S bonded to 2 H", "eV": {"r²SCAN": -2.3, "HSE06": -2.26, "PBEsol": -2.28}, "initial-state_part_in_r²SCAN_eV": -0.27, "final-state_part_in_r²SCAN_eV": -2.03}], "in_r²SCAN": {"bader_charge_without_and_with_the_hole_e": [-0.47, -0.3], "species'_gain_of_bader_electrons_with_the_hole": 0.15, "correction_for_the_hole's_images_already_included_eV": 2.22}}, {"line": "O 1s", "atom": "O4", "which_is": "surface O bonded to H and Si, and to Hf of the species", "atoms_like_it_with_itself": 1, "bond_lengths_ang": {"H": [0.97], "Si": [1.68], "species Hf": [2.35]}, "height_over_the_clean_face's_outermost_heavy_atom_ang": 0.0, "binding_energy_eV": {"r²SCAN": 539.44, "HSE06": 539.45, "PBEsol": 539.32}, "shifts": [{"from": "the substrate's own line", "eV": {"r²SCAN": 1.47, "HSE06": 1.5, "PBEsol": 1.38}, "initial-state_part_in_r²SCAN_eV": 1.49, "final-state_part_in_r²SCAN_eV": -0.02}], "in_r²SCAN": {"bader_charge_without_and_with_the_hole_e": [-1.5, null], "correction_for_the_hole's_images_already_included_eV": 2.11}}, {"line": "O 1s", "atom": "O5", "which_is": "surface O bonded to Si, and to Hf of the species", "atoms_like_it_with_itself": 1, "bond_lengths_ang": {"Si": [1.62], "species Hf": [1.92]}, "height_over_the_clean_face's_outermost_heavy_atom_ang": -0.3, "binding_energy_eV": {"r²SCAN": 537.09, "HSE06": 537.08, "PBEsol": 537.12}, "shifts": [{"from": "the substrate's own line", "eV": {"r²SCAN": -0.88, "HSE06": -0.87, "PBEsol": -0.82}, "initial-state_part_in_r²SCAN_eV": -0.05, "final-state_part_in_r²SCAN_eV": -0.83}], "in_r²SCAN": {"bader_charge_without_and_with_the_hole_e": [-1.43, -0.83], "correction_for_the_hole's_images_already_included_eV": 2.12}}], "agreement_of_the_functionals": {"shifts_whose_sign_they_agree_on": 5, "shifts_whose_sign_they_disagree_on": 0, "their_mean_span": "0.06 eV, or 5% of the shifts' mean size"}, "clean_face's_top_atoms'_binding_energies_in_r²SCAN_eV": ["O bonded to H and Si, 0.3 Å deep: 538.52", "O bonded to 2 Si, 1.3 Å deep: 538.13", "O bonded to 2 Si, 1.9 Å deep: 538.04", "O bonded to 2 Si, 2.9 Å deep: 537.98"], "structure": {"about": "In Å, with z along the outward normal. The atoms with lines are numbered, and the rest of the species and the slab's nearest atoms follow.", "cell_ang": [[12.857, 0.0, 0.0], [-2.052, 12.692, 0.0], [0.0, 0.0, 22.0]], "atoms": ["Hf1 0.00 0.00 0.00", "I2 -2.12 0.43 1.63", "S3 0.77 2.29 0.50", "O4 1.98 -0.08 -1.26", "O5 -0.99 -0.39 -1.60", "I 1.09 -2.15 1.31", "H 1.78 2.43 -0.38", "H 2.44 -0.92 -1.09", "Si -1.40 -0.98 -3.05", "Si 2.36 0.66 -2.72", "H -1.02 3.02 -0.59", "O 1.04 1.51 -3.03", "O -0.59 -2.37 -3.24", "O -0.93 0.11 -4.16", "O 2.59 -0.51 -3.79", "O 3.63 1.63 -2.58", "O -2.96 -1.33 -3.24", "H 1.98 -3.58 -0.89", "O -1.76 3.27 -1.18", "O 2.40 -3.30 -1.71", "Si -0.16 1.53 -4.14"]}, "run_times": ["the ground state of a slab in VASP, in PBEsol and then r²SCAN and then HSE06, with its answer to a field (116 atoms): 1,374 s on 16 vCPUs (Intel Xeon).", "a core hole of a slab in VASP, in PBEsol and then r²SCAN and then HSE06, 5 runs (116 atoms): 712 to 1,133 s each on 16 vCPUs (AMD EPYC, Intel Xeon)."]}